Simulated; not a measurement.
{"series": "The intrinsic stacking fault on (1 1 1) in zinc-blende InAs, by free carriers", "what_changes": "the free carriers", "about": "These values are gathered from the members' own records, and the series may have further members that aren't given here. A pair of members is compared in the methods that have both. The methods disagree on it if two put it in opposite orders, each by more than any stated margin, and it's otherwise too close to tell if one is within that margin. Signs are counted likewise. A percentage is null where the mean size is within the margin. Agreement between methods doesn't show that they're right.", "quantities": [{"quantity": "the fault's energy, in mJ/m²", "methods_and_checks": [{"for": ["10×10²⁰ free electrons per cm³", "2×10²⁰ free electrons per cm³", "2×10²⁰ free holes per cm³", "10×10²⁰ free holes per cm³"], "about": "r²SCAN relaxed a member in the DFT code, with plane waves and PAW, and any other functional is a single point on that structure, scaled to its own volume but for HSE06 and TASK. The carriers have a uniform background of opposite charge in place of dopants, in the neutral crystal's lattice. The smearing weakens their binding, and a deep level can draw only on the carriers of this short cell. Against measured intrinsic, I2 and single Shockley faults in 20 semiconductors, the median error was 10% (6 mJ/m²) in r²SCAN, 11% in HSE06, 18% in PBEsol and 29% in LDA. r²SCAN missed by a factor of 1.7 to 4.6 in ZnO, where it was low, and in GaN, InN, BeO, ZnS and ZnSe, where it was high. Other stackings' energies weren't checked. The effect of strain or of carriers hasn't been checked against measurements."}, {"for": ["none"], "about": "r²SCAN relaxed a member in the DFT code, with plane waves and PAW, and any other functional is a single point on that structure, scaled to its own volume but for HSE06 and TASK. Against measured intrinsic, I2 and single Shockley faults in 20 semiconductors, the median error was 10% (6 mJ/m²) in r²SCAN, 11% in HSE06, 18% in PBEsol and 29% in LDA. r²SCAN missed by a factor of 1.7 to 4.6 in ZnO, where it was low, and in GaN, InN, BeO, ZnS and ZnSe, where it was high. Other stackings' energies weren't checked."}], "members": [{"member": "10×10²⁰ free electrons per cm³", "r2SCAN": 41.9, "HSE06": 39.4, "PBEsol": 44.3, "LDA": 47.3}, {"member": "2×10²⁰ free electrons per cm³", "note": "In HSE06 the DFT code warned of gap_may_close. That is a numerical caution on a cell with little or no gap, and not a finding.", "r2SCAN": 31.5, "HSE06": 28.8, "PBEsol": 33.6, "LDA": 37.0}, {"member": "none", "note": "In HSE06 the DFT code warned of gap_may_close. That is a numerical caution on a cell with little or no gap, and not a finding.", "r2SCAN": 29.8, "HSE06": 26.8, "PBEsol": 32.0, "LDA": 35.5}, {"member": "2×10²⁰ free holes per cm³", "note": "In HSE06 the DFT code warned of gap_may_close. That is a numerical caution on a cell with little or no gap, and not a finding.", "r2SCAN": 29.4, "HSE06": 26.2, "PBEsol": 31.5, "LDA": 34.9}, {"member": "10×10²⁰ free holes per cm³", "note": "In HSE06 the DFT code warned of excitonic_instability. That is a numerical caution on a cell with little or no gap, and not a finding.", "r2SCAN": 28.8, "HSE06": 25.6, "PBEsol": 30.8, "LDA": 34.5}], "agreement": {"margin": 2.0, "all methods": {"on_each_member's_sign": {"agree": 5, "disagree": 0}, "on_each_pair's_order": {"agree": 6, "disagree": 0, "too_close_to_tell": 4}}, "HSE06 against r2SCAN": {"on_each_member's_sign": {"agree": 5, "disagree": 0}, "on_each_pair's_order": {"agree": 6, "disagree": 0, "too_close_to_tell": 4}, "mean_difference": -2.92, "mean_absolute_difference_as_percent_of_the_mean_size": 9.0, "mean_absolute_difference_in_changes_between_members_as_percent_of_their_mean_size": 6.7}, "PBEsol against r2SCAN": {"on_each_member's_sign": {"agree": 5, "disagree": 0}, "on_each_pair's_order": {"agree": 6, "disagree": 0, "too_close_to_tell": 4}, "mean_difference": 2.16, "mean_absolute_difference_as_percent_of_the_mean_size": 6.7, "mean_absolute_difference_in_changes_between_members_as_percent_of_their_mean_size": 3.2}, "LDA against r2SCAN": {"on_each_member's_sign": {"agree": 5, "disagree": 0}, "on_each_pair's_order": {"agree": 6, "disagree": 0, "too_close_to_tell": 4}, "mean_difference": 5.56, "mean_absolute_difference_as_percent_of_the_mean_size": 17.2, "mean_absolute_difference_in_changes_between_members_as_percent_of_their_mean_size": 2.8}}}]}